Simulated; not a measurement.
{"formula": "Ce3NiS6", "space_group": "Cmc2_1", "property": "Bader charges", "method": {"name": "r²SCAN, with Bader's analysis of the density", "program": "our DFT code", "known_error": "In our tests on over 100 crystals, our DFT code's and VASP's mean charges of an element differed by 0.01 e in the median, and by about 0.3 e at most, in perchlorates, where our DFT code's match a calculation with all the electrons."}, "notes": ["Sites are numbered by element in the order of the structure's list, and are given only where an element's atoms differ by 0.05 e or more.", "A Bader charge is not an oxidation state: in a salt it's usually smaller, and in an alloy it also counts how the atoms share the space.", "Our own script averages the atoms' charges, and gives any maximum of the density on a bond between two like atoms of a non-metal or metalloid to those atoms.", "The remaining notes are on the crystal's structure and ground state.", "r²SCAN leaves the 4f electron of trivalent Ce at the Fermi level, which can make an insulator a metal. A partly filled 4f shell has several states in r²SCAN, and a calculation can end in one that is up to 0.1 eV per atom above the lowest.", "Without a U, r²SCAN can turn an insulating sulfide or selenide with moments into a metal, as r²SCAN did GaV₄S₈ in our tests, though most such metals had no gap in HSE06 either.", "r²SCAN can give a metal moments that are too large, or that the real one lacks, and can choose the wrong order."], "caution": "Some of these results are doubtful; see the notes after them.", "values": {"mean_charges_e": null}, "structure": {"cell": {"a": 10.904, "b": 13.412, "c": 6.604}, "sites": [["Ce", "4a", 0, 0.1077, 0], ["Ce", "8b", 0.1824, 0.3957, 0.078], ["Ni", "4a", 0, 0.3068, 0.6179], ["S", "4a", 0, 0.2795, 0.2743], ["S", "4a", 0, 0.4601, 0.774], ["S", "8b", 0.1604, 0.0244, 0.2897], ["S", "8b", 0.1606, 0.2374, 0.7899]], "relaxed_in": "r²SCAN", "starting_structure": "a calculated one from the Alexandria database"}, "ground_state": {"method": "r²SCAN", "program": "our DFT code", "energy_above_hull_meV_per_atom": 54, "magnetic_order": "antiferromagnetic", "kind_of_order_is_decided_in_this_method": false}, "notes_on_the_results": {"notes": ["A run for this analysis departs from the ground state's: a moment differs by 1.30 μB. So one of the two isn't converged, or they are in different states. For that reason its figures, which follow, don't count as the crystal's values.", "Bader charges, in e, as each element's mean: Ce +1.96, Ni +0.83 and S −1.12.", "Where an element's atoms differ, their charges by site are: S1 −1.12, S2 −1.12, S3 −1.16 and S4 −1.07.", "The atoms' regions have mean volumes, in Å³, of: Ce 19.6, Ni 13.7 and S 28.2.", "The remaining notes are on the crystal's structure and ground state.", "The magnetic order is undecided, since the lowest states are too close to rank with confidence."]}, "run_times": {"this_property": ["Our DFT code, r²SCAN single point with Bader charges, with its SCF unconverged (40 atoms, 96 k-points, spin-polarised): 2.3 h on 16 vCPUs (Intel Xeon).", "Our DFT code, r²SCAN single point with Bader charges (40 atoms, 96 k-points, spin-polarised): 71 min on 32 vCPUs (Intel Xeon).", "Together these used 74 vCPU-hours."]}}